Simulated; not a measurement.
{"formula": "TbS2", "space_group": "P4/nmm", "property": "Bader charges", "method": {"name": "r²SCAN, with Bader's analysis of the density", "program": "our DFT code", "known_error": "In our tests on ten compounds of lanthanides with 4f in the core, our DFT code's charge on the lanthanide was 0.03 to 0.08 e higher than VASP's, and no other element's differed by more."}, "notes": ["Sites are numbered by element in the order of the structure's list, and are given only where an element's atoms differ by 0.05 e or more.", "A Bader charge is not an oxidation state: in a salt it's usually smaller, and in an alloy it also counts how the atoms share the space.", "Our own script averages the atoms' charges, and gives any maximum of the density on a bond between two like atoms of a non-metal or metalloid to those atoms.", "Electrons between the atoms, as in an electride, count as an atom's unless the density has a maximum there.", "The remaining notes are on the crystal's structure and ground state.", "A real form can lie above another if it is made at high pressure or temperature. DFT can also misrank two forms, as r²SCAN puts rutile above anatase, and hcp Co above bcc.", "Tb is calculated as trivalent, with its 4f electrons held in the core, so their moment and levels are left out. Its PAW file is pslibrary's, regenerated with an added f projector that was set by agreement with VASP."], "caution": "The crystal's structure or ground state is in some doubt; see the notes after the results.", "values": {"mean_charges_e": {"Tb": 1.95, "S": -0.97}, "charges_of_unlike_sites_e": {"S1": -0.66, "S2": -1.29}, "mean_basin_volumes_Å3": {"Tb": 15.1, "S": 22.3}}, "structure": {"origin_choice": 2, "cell": {"a": 3.872, "c": 7.958}, "sites": [["Tb", "2c", 0.25, 0.25, 0.2734], ["S", "2a", 0.75, 0.25, 0], ["S", "2c", 0.25, 0.25, 0.6323]], "relaxed_in": "r²SCAN", "starting_structure": "a calculated one from the Materials Project"}, "ground_state": {"method": "r²SCAN", "program": "our DFT code", "energy_above_hull_meV_per_atom": 73, "magnetic_order_without_4f_moments": "none"}, "notes_on_the_results": {"notes": ["The remaining notes are on the crystal's structure and ground state.", "The crystal lies 73 meV per atom above another structure of this formula, one from the Materials Project in space group P2_1/c."]}, "run_times": {"this_property": ["Our DFT code, r²SCAN single point with Bader charges (6 atoms, 810 k-points): 12 s on 4 vCPUs (AMD EPYC)."]}}